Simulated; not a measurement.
{"formula": "NiAlAtO6", "space_group": "P4_2nm", "property": "orbital make-up of the electronic states", "method": {"name": "r²SCAN+U (U = 2.4 eV on Ni), with Löwdin's projections of the states", "program": "our DFT code", "known_error": "In our tests on eleven compounds of Cr to Ni, VASP's U, which acts on other orbitals than our DFT code's, gave the d states 1 to 9 points more of the valence edge, in one made the lowest empty state another band's, and moved the d states' centre up by up to 0.4 eV and the anion's p down by up to 0.6 in the five where those were compared, while another choice of orbitals often changes a share by 10 to 60% of itself."}, "notes": ["Our DFT code projects the states on free atoms' orbitals, made orthogonal by Löwdin's method, and our own script averages over energy, so counts and shares are approximate.", "A shell's centre is the mean energy of the middle 80% of its filled states, over all its element's atoms, and its marks are the means around their 10% and 90% points. Its count includes its share of the bonds, so a formally empty shell has one too.", "What a shell has below the lowest energy that is counted, as in the 2s bands of N, O and F, is left out, so its count can be short.", "Energies are from the valence-band top, and states are counted down to −12 eV. A shell may have gaps between its marks, so its centre is a mean and needn't be a level. Weight in a distant band can pull a mark far out, and the centre too.", "The U lowers the filled states of the shell that it acts on and raises the empty ones, so these figures depend on its size.", "The shares of the highest filled and the lowest empty state are means over any states that are degenerate with them. Those within 0.3 eV can differ, since a flatter band nearby can outweigh that state.", "The rest of the states lies in shells that aren't named, such as most elements' outer s, or in no orbital, as between the atoms. Most metals' empty p shells aren't projected on, so their neighbours' counts and shares take in part of that weight.", "These states are calculated without spin–orbit coupling, which would split At 6p.", "The remaining notes are on the crystal's structure and ground state.", "Nearly all the compounds of At from which the hull is built are copies of like elements' compounds, so a missing competing phase is likelier than usual.", "Spin–orbit coupling, left out unless a result names it, is strong in At. In our r²SCAN tests it raised four astatides' formation energies by 0.2 eV per At atom, lowered KAtF₄'s by as much, and narrowed the astatides' gaps by up to 0.9 eV.", "In our tests on oxides of divalent Mn or Ni, the gap in r²SCAN with a U was mostly too narrow, by up to 1.8 eV.", "r²SCAN+U can choose the wrong magnetic order, or give one to a crystal that really has none."], "caution": "The crystal's structure or ground state is in some doubt; see the notes after the results.", "values": {"filled_shells": {"Ni 3d": {"electrons_per_atom": 8.1, "centre_eV": -2.32, "lower_mark_eV": -5.0, "upper_mark_eV": -0.4}, "Al 3p": {"electrons_per_atom": 0.6, "centre_eV": -4.33, "lower_mark_eV": -6.7, "upper_mark_eV": -2.0}, "At 6p": {"electrons_per_atom": 1.6, "centre_eV": -6.2, "lower_mark_eV": -7.3, "upper_mark_eV": -3.4}, "O 2p": {"electrons_per_atom": 5.0, "centre_eV": -2.82, "lower_mark_eV": -6.1, "upper_mark_eV": -0.6}}, "shares_within_0.3_eV_of_the_valence_band_top_percent": {"O 2p": 70, "Ni 3d": 26, "the rest": 3}, "shares_within_0.3_eV_of_the_conduction_band_bottom_percent": {"O 2p": 65, "Ni 3d": 2, "the rest": 33}, "shares_of_the_highest_filled_state_percent": {"O 2p": 98, "Ni 3d": 2}, "shares_of_the_lowest_empty_state_percent": {"O 2p": 61, "Ni 3d": 3, "the rest": 36}}, "structure": {"cell": {"a": 4.611, "c": 9.096}, "sites": [["Ni", "2a", 0, 0, 0], ["Al", "2a", 0, 0, 0.3305], ["At", "2a", 0, 0, 0.6668], ["O", "4c", 0.1909, 0.1909, 0.4928], ["O", "4c", 0.2046, 0.2046, 0.8319], ["O", "4c", 0.1911, 0.1911, 0.174]], "relaxed_in": "r²SCAN+U (U = 2.4 eV on Ni)", "starting_structure": "a guess, made by putting other elements into another crystal's structure, with its cell estimated from like compounds, by learned potentials and a fit to DFT's volumes"}, "ground_state": {"method": "r²SCAN+U", "program": "our DFT code", "energy_above_hull_meV_per_atom": 95, "magnetic_order": "antiferromagnetic"}, "notes_on_the_results": {"notes": ["The remaining notes are on the crystal's structure and ground state.", "The electrons with a U may settle in several states, and this is the lowest that a search found in this cell.", "The ground state's band edges weren't searched for again with spin–orbit coupling, so its gap with that may be too wide."]}, "run_times": {"this_property": ["Our DFT code, r²SCAN+U single point with density of states (36 atoms, 112 k-points, 432-point k-mesh for the density of states, spin-polarised): 22 min on 16 vCPUs (Intel Xeon)."]}}